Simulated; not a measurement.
{"formula": "ZnMo2O7", "space_group": "P2_1", "property": "point defect", "of": {"defect": "Nb on Mo's site", "site": ["Mo", "2a", 0.3853, 0.6155, 0.3385]}, "method": {"name": "DD-RSH-CAM supercell at one k-point, with the atoms held where r²SCAN left them after a search in PBEsol, and corrected for its size", "program": "VASP 6.6.1, with our DFT code for the band gap and the permittivities, and pydefect 0.10.1 for the correction", "known_error": "Four deep acceptors' levels were 0.4 to 1.2 eV deeper than measured."}, "notes": ["VASP then ran DD-RSH-CAM on five of the defect's structures and on the perfect cell, with the atoms held. Those are the states that were stable in r²SCAN or might become so, with any other spin that lay lowest in PBEsol but that neither of the two could hold, and the hybrid hasn't tested any other charge. The valence-band top is the perfect cell's highest level, moved by r²SCAN's step from its k-point to the true top, and the gap of 7.1 eV is DD-RSH-CAM's by our DFT code. DD-RSH-CAM's share of exact exchange falls from 100% at short range to 32% at long range, which is the inverse of the crystal's electronic permittivity, and is half way between at 0.4 Å. Where a band edge is made of d levels whose shell isn't full, DD-RSH-CAM's gap can be far too wide: by 1 to 3 eV in the monoxides from MnO to NiO (Liu et al., 2020, J. Phys.: Condens. Matter 32, 015502). In our tests it is 0.7 eV too wide in TiO₂, whose shell is empty, and in LiCoO₂, whose cobalt has no moment, it is 6.5 eV where HSE06 gives 4.2.", "This Nb has no valence electron left to give once the defect's charge is −1, so at +1 the further holes are on the host's atoms. Only the nearest neighbours are listed, so longer bonds may be left out.", "The remaining notes are on the crystal's structure and ground state.", "In a wide-gap oxide of Ti, V, Nb, Ta, Mo or W, the gap in r²SCAN is typically 0 to 15% below the measured edge of absorption, by our tests."], "caution": "Some of these results are doubtful; see the notes after them.", "values": {"host_band_gap_eV": 7.06, "stable_charges": [1, 0, -1], "further_charges_may_be_stable": true, "transition_levels": [{"charges": "+1/0", "above_valence_band_eV": 3.31, "below_conduction_band_eV": 3.75}, {"charges": "0/-1", "above_valence_band_eV": 3.58, "below_conduction_band_eV": 3.48}]}, "structure": {"cell": {"a": 5.303, "b": 8.843, "c": 7.757, "beta": 84.76}, "sites": [["Zn", "2a", 0.148, 0, 0.3988], ["Mo", "2a", 0.3249, 0.4749, 0.8893], ["Mo", "2a", 0.3853, 0.6155, 0.3385], ["O", "2a", 0.0248, 0.5058, 0.8195], ["O", "2a", 0.1965, 0.4894, 0.4658], ["O", "2a", 0.2543, 0.7882, 0.409], ["O", "2a", 0.3099, 0.0889, 0.5983], ["O", "2a", 0.4023, 0.2853, 0.8654], ["O", "2a", 0.3266, 0.5333, 0.1191], ["O", "2a", 0.4558, 0.0772, 0.244]], "relaxed_in": "r²SCAN", "starting_structure": "a calculated one from the Alexandria database"}, "ground_state": {"method": "r²SCAN", "program": "our DFT code", "energy_above_hull_meV_per_atom": 52, "magnetic_order": "none"}, "notes_on_the_results": {"notes": ["Charges from +3 to −1 were calculated, in a supercell of 60 atoms whose images lie 9.8 Å apart. There, at one mean-value k-point, away from Γ, VASP relaxed 23 defect structures with PBEsol, and then, with r²SCAN, the best at each charge that the defect held. A relaxation stops, often at its first step in the second functional, once it is predicted to gain under 4 meV more in the first or 8 meV in the second, and that gain is counted. One that runs out of steps may have up to 50 meV left. The size correction (after Kumagai and Oba) uses a static permittivity of 6.3 to 8.3 by axis. Of two sites it is on the one that is lowest at a charge of −1, by 0.03 eV in PBEsol. Its other charges were started only there, and on another site its levels may differ.", "A charge of +2 isn't counted, since in r²SCAN the last carrier at +2 lies on the host, and is repelled by the defect.", "As the Fermi level rises through the gap, the defect's charge seems to go from +2 to +1, then 0, then −1. (+2/+1) isn't settled, and came out 2.22 eV above the valence-band top and 4.85 eV below the conduction-band bottom. (+1/0) lies 3.31 eV above the valence-band top and 3.75 eV below the conduction-band bottom. (0/−1) lies 3.58 eV above the valence-band top and 3.48 eV below the conduction-band bottom.", "Counting from the valence-band top, the study from r²SCAN's energies, in HSE06's gap of 4.9 eV, has (+2/+1) at 0.66 eV; (+1/−1) at 1.77 eV. That puts (+2/+1) 4.19 eV and (+1/−1) 3.08 eV below HSE06's conduction-band bottom. Not all of that study's levels are settled.", "At a charge of −1, it has 4 O at 1.82 to 2.03 Å, where Mo had 4 O at 1.74 to 1.90 Å. At a charge of 0, with one unpaired electron and 97% of the atoms' spin on two O and one Nb, it has 5 O at 1.81 to 2.17 Å, where Mo had 4 O at 1.74 to 1.90 Å, and lies 0.3 Å off the site. At a charge of +1, it has 5 O at 1.78 to 2.02 Å, where Mo had 4 O at 1.74 to 1.90 Å, and lies 0.5 Å off the site, and one O atom has moved 1.3 Å off its site, and two O have formed a bond of 1.52 Å. At a charge of +2, with one unpaired electron and 92% of the atoms' spin on two O, it has 5 O at 1.76 to 2.14 Å, where Mo had 4 O at 1.74 to 1.90 Å, and lies 0.6 Å off the site, and one O atom has moved 1.5 Å off its site, and two O have formed a bond of 1.35 Å.", "At a charge of +2, DD-RSH-CAM leaves a force of 2.2 eV/Å, net of any in the perfect cell, on an atom, so that state might gain up to some tenths of an eV by relaxing.", "At a charge of +1 at least one starting structure didn't settle, or rearranged the whole cell, and is left out. Where Nb has a partly filled d or f shell, its levels are less sure, since its structures and spins come from semilocal functionals, and a hybrid too can misplace such a shell.", "The remaining notes are on the crystal's structure and ground state.", "The crystal's relaxation moved far from the starting structure."]}, "run_times": {"this_property": ["Our DFT code, r²SCAN DFPT permittivity and Born charges with their ground state (20 atoms, 36 k-points, further k-points of its own for the field's response): 19 s on 16 vCPUs (AMD EPYC).", "Our DFT code, RPA@r²SCAN dielectric matrix at one q-point with its ground state (20 atoms, 2 k-points, 1,511 empty bands, 150 eV screening cutoff): 2.0 min on 16 vCPUs (Intel Xeon).", "Our DFT code, DD-RSH-CAM single point (20 atoms, 20 k-points): 1.7 min on 16 vCPUs (Intel Xeon 6975P-C).", "Our DFT code, DD-RSH-CAM's screened stand-in single point with band energies (20 atoms, 20 k-points, bands at 4 k-points): 3.7 min on 16 vCPUs (AMD EPYC).", "Our DFT code, r²SCAN single point (20 atoms, 36 k-points): 18 s on 4 vCPUs (AMD EPYC).", "Our DFT code, HSE06 single point with band energies (20 atoms, 20 k-points, bands at 4 k-points): 2.8 min on 16 vCPUs (Intel Xeon).", "Our DFT code, r²SCAN single point with band energies (20 atoms, 60 k-points, bands at 4 k-points): 26 s on 4 vCPUs (AMD EPYC).", "Our DFT code, r²SCAN DFPT Γ-point phonons, permittivity and Born charges with their ground state (20 atoms, 36 k-points, further k-points of its own for the field's response): 78 s on 16 vCPUs (AMD EPYC).", "pydefect, finite-size charge corrections, 28 runs: 2 to 3 s each on 4 vCPUs, summing to 64 s.", "Its runs, timed or not, include those on the perfect crystal, and the semilocal search for the defect's structures."]}}